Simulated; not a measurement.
{"formula": "Nb6PtSn", "space_group": "Pm-3", "property": "magnetic ordering temperature, exchange couplings and magnons", "method": {"name": "r²SCAN linear response, with a classical Monte Carlo", "program": "The DFT code and UppASD 6.0.2"}, "notes": ["The spins are turned slightly, with all the electrons free to relax, and the energy is mapped on E = −Σ J e·e over pairs of unit vectors, so a positive J favours parallel spins.", "The Curie–Weiss temperature is much rougher than an ordering temperature, and can have the wrong sign where couplings compete.", "A coupling's neighbours are the number of such pairs that an atom of its first site has, on average.", "The values leave out spin–orbit coupling."], "caution": "Some of these results are doubtful; see the notes after them.", "structure": {"cell": {"a": 5.235}, "sites": [["Nb", "6f", 0.2436, 0, 0.5], ["Pt", "1a", 0, 0, 0], ["Sn", "1b", 0.5, 0.5, 0.5]], "relaxed_in": "r²SCAN", "starting_structure": "a calculated one from the Open Quantum Materials Database"}, "values": {"curie_temperature_K": 34, "mean_field_temperature_K": 40, "curie_weiss_temperature_K": 34, "model_keeps_the_order": true, "magnon_bandwidth_meV": 258, "spin_wave_stiffness_meV_Å2": 291, "exchange_stiffness_pJ_per_m": 1.0, "mean_spins_with_what_they_induce_μB": {"Nb": 0.19, "Pt": 0.15}, "chief_couplings": [{"pair": "Nb–Nb", "distance_Å": 2.55, "neighbours": 1, "J_meV": 0.05}, {"pair": "Nb–Nb", "distance_Å": 2.68, "neighbours": 1, "J_meV": -1.1}, {"pair": "Nb–Nb", "distance_Å": 3.21, "neighbours": 8, "J_meV": 0.03}, {"pair": "Nb–Nb", "distance_Å": 4.93, "neighbours": 8, "J_meV": 0.11}, {"pair": "Nb–Nb", "distance_Å": 5.23, "neighbours": 2, "J_meV": 0.26}, {"pair": "Nb–Nb", "distance_Å": 5.23, "neighbours": 2, "J_meV": 0.14}, {"pair": "Nb–Nb", "distance_Å": 5.23, "neighbours": 2, "J_meV": -0.02}, {"pair": "Nb–Nb", "distance_Å": 5.82, "neighbours": 2, "J_meV": 0.32}, {"pair": "Nb–Nb", "distance_Å": 5.82, "neighbours": 2, "J_meV": 0.09}, {"pair": "Nb–Nb", "distance_Å": 5.88, "neighbours": 2, "J_meV": 0.48}, {"pair": "Nb–Nb", "distance_Å": 5.88, "neighbours": 2, "J_meV": 0.12}, {"pair": "Nb–Nb", "distance_Å": 6.14, "neighbours": 8, "J_meV": 0.17}, {"pair": "Nb–Pt", "distance_Å": 2.91, "neighbours": 2, "J_meV": 0.97}]}, "ground_state": {"method": "r²SCAN", "program": "dft", "energy_above_hull_meV_per_atom": 41, "magnetic_order": "ferromagnetic", "kind_of_order_is_decided_in_this_method": false}, "notes_on_the_results": {"notes": ["No d or f shell in it has a moment of over 0.25 μB, so the model takes the atoms with the largest moments for its spins. Such moments needn't act as rigid spins, so its temperatures may be far off.", "In this calculation it is a metal.", "All of one atom's couplings add up to: Nb +7.75, Pt +18.0 meV. The model fades them out between 12 and 24 Å, and each sum is of the faded ones, though the chief couplings are given whole. Couplings that aren't listed change these sums markedly.", "In the model this order is stable against every small turn, so no spiral, canting or other order lies lower.", "Moments this small change their size as they turn, which the model leaves out, so the temperatures may be wrong by a factor of two or more.", "The magnons are from linear spin-wave theory without anisotropy. The higher magnons would be broadened by the electrons' spin flips. The model holds these small moments at a fixed size, so its magnons may be far off.", "The response is on a k-mesh of 686 points, with a smearing of 0.1 eV.", "A metal's distant couplings converge slowly. In our test on 142 metals of up to 16 atoms, by the force theorem, a k-mesh 1.5 times as fine, with the couplings faded out by 36 Å, changed the mean-field temperature by a median 1%. It changed those stiffnesses and magnon speeds that we would give as values by a median 3%, and one in ten by over 14%, and it reversed the order's stability against small turns in 9 of the metals.", "The remaining notes are on the crystal's structure and ground state.", "The magnetic order is undecided, since the lowest states are too close to rank with confidence. DFT often gives a metal weak moments that the real one lacks, so this one's may not be real."]}, "run_times": {"this_property": ["r²SCAN single point (8 atoms, 5×5×5 k-mesh, spin-polarised, light settings): 9 s on 4 vCPUs (AMD EPYC).", "r²SCAN single point with exchange couplings (8 atoms, 686 k-points, spin-polarised): 25 min on 8 vCPUs (Intel Xeon).", "UppASD, classical Heisenberg Monte Carlo temperature scan with the model's ground state and spin waves (7 spins and 9,956 couplings per cell, supercells of some thousands of spins): 9.6 min on 4 vCPUs (Intel Xeon).", "Together these used 3.9 vCPU-hours."]}}